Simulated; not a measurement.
{"formula": "Li2In2Te3S", "space_group": "C2", "property": "relaxed structure and formation energy", "method": {"name": "r²SCAN+rVV10", "program": "dft"}, "notes": ["A learned potential took the relaxation's first steps, and DFT finished it. No distortion of lower symmetry was looked for, except any that an order of spins or orbitals brings, so the crystal may be unstable against one.", "The values with spin–orbit coupling rest on a further run, with no atom moved. All the others leave it out.", "The hull is built from a list of measured and predicted phases of these elements, in the same method. Most of those were relaxed by a learned potential and then loosely by DFT, which in a few left the potential's cell as it was.", "A label such as Te1 counts that element's sites, in the structure's order.", "The formation energy is relative to bcc Li, fcc In, trigonal Te and orthorhombic S₈.", "Our list of phases has no other structure of this formula, so none was compared.", "The gap in r²SCAN+rVV10 is typically 20 to 30% too narrow, by our tests.", "With spin–orbit coupling a gap in r²SCAN+rVV10 is usually too narrow, so it needn't be nearer the real one than the gap without."], "structure": {"cell": {"a": 13.551, "b": 6.333, "c": 6.185, "beta": 116.08}, "sites": [["Li", "4c", 0.1083, 0, 0.8262], ["In", "4c", 0.1224, 0.4573, 0.3849], ["Te", "2a", 0, 0.7245, 0], ["Te", "4c", 0.2495, 0.7175, 0.7707], ["S", "2b", 0, 0.2335, 0.5]], "relaxed_in": "r²SCAN+rVV10", "before_relaxation": {"source": "a calculated one from the Open Quantum Materials Database", "space_group": "C2", "cell": {"a": 13.721, "b": 6.372, "c": 6.214, "beta": 115.6}, "sites": [["Li", "4c", 0.1086, 0, 0.8258], ["In", "4c", 0.1226, 0.4571, 0.3844], ["Te", "2a", 0, 0.7264, 0], ["Te", "4c", 0.2491, 0.7161, 0.7739], ["S", "2b", 0, 0.2317, 0.5]]}}, "values": {"formation_energy_eV_per_atom": -0.829, "energy_above_hull_meV_per_atom": 12, "cohesive_energy_eV_per_atom": 3.22, "band_gap_eV": 1.88, "gap_is_direct": true, "least_direct_gap_eV": 1.88, "density_g_per_cm3": 4.59, "volume_Å3_per_atom": 29.8, "magnetic_order": "none", "formation_energy_with_spin_orbit_eV_per_atom": -0.825, "band_gap_with_spin_orbit_eV": 1.74, "least_direct_gap_with_spin_orbit_eV": 1.74, "dimensions_of_bonding": 3, "is_polar": true, "nearest_neighbours_Å": {"Li–S": 2.41, "In–S": 2.51, "Li–Te": 2.75}, "neighbours": {"Li": "1 S at 2.41 Å and 3 Te (1 at 2.75, 1 at 2.76 and 1 at 2.78 Å) [LiSTe₃ tetrahedron, angles 99 to 120°]", "In": "1 S at 2.51 Å and 3 Te (1 at 2.78 and 2 at 2.79 Å) [InSTe₃ tetrahedron, angles 105 to 112°]", "Te1": "2 Li at 2.78 Å and 2 In at 2.79 Å", "Te2": "2 Li at 2.75 and 2.76 Å and 2 In at 2.78 and 2.79 Å", "S": "2 Li at 2.41 Å and 2 In at 2.51 Å"}, "shortest_distances_of_other_pairs_Å": {"Li–Li": 3.81}, "lowest_mixture_of_other_formulas": [{"formula": "LiInTe2", "space_group": "I-42d", "share_of_atoms": 0.75, "formation_energy_eV_per_atom": -0.746, "structure_is_from": "the Materials Project"}, {"formula": "LiInS2", "space_group": "Pna2_1", "share_of_atoms": 0.25, "formation_energy_eV_per_atom": -1.124, "structure_is_from": "the Materials Project"}], "energy_above_that_mixture_meV_per_atom": 12}, "notes_on_the_results": {"notes": ["Through its 3 Te and 1 S, Li shares corners with 4 Li (Li–S/Te–Li 102 to 117°) and 8 In. Through its 3 Te and 1 S, In shares corners with 8 Li and 4 In (In–S/Te–In 105 to 111°).", "No moments survive from a start with parallel spins.", "The band gap is direct, at Γ."], "on_the_method": {"known_error": "On compounds with a large volume per atom in our tests, it missed measured formation enthalpies by 0.06 eV per atom and volumes by 1.7% on average. Its competing phases and elements may have used any of our builds. Put on one zero, their energies agreed within 0.13 meV per atom in nine of ten, but about one magnetic run in fifty ended in another state."}}, "run_times": {"relaxation_and_ground_state": ["The learned potential PET-MAD, first guess at the structure, which DFT may not use (8 atoms): 9 s on 4 vCPUs (AMD EPYC).", "r²SCAN+rVV10 single point, 3 runs (8 atoms): from 11 s (30 k-points) to 29 s (180 k-points) on 4 vCPUs (Intel Xeon), summing to 56 s.", "r²SCAN+rVV10 relaxation (8 atoms, 36 k-points, 6 steps): 42 s on 4 vCPUs (Intel Xeon).", "r²SCAN+rVV10 single point with band energies (8 atoms, 36 k-points, bands at 93 k-points): 12 s on 16 vCPUs (Intel Xeon).", "r²SCAN+rVV10 single point with band energies (8 atoms, 36 k-points, bands at 5 k-points): 12 s on 4 vCPUs (Intel Xeon).", "r²SCAN+rVV10+SOC single point with band energies, 2 runs (8 atoms, 30 k-points): 13 s (bands at 10 k-points) and 19 s (with a search for the band edges over many further k-points) on 16 vCPUs (Intel Xeon).", "Together these used 20 vCPU-minutes."]}}